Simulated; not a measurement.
{"formula": "PdBi3", "space_group": "Im-3", "property": "relaxed structure and formation energy", "method": {"name": "r²SCAN+rVV10", "program": "dft"}, "notes": ["A learned potential took the relaxation's first steps, and DFT finished it. No distortion of lower symmetry was looked for, except any that an order of spins or orbitals brings, so the crystal may be unstable against one.", "The values with spin–orbit coupling rest on a further run, with no atom moved. All the others leave it out. In our tests on four compounds of Pb, formation energies lay 0.12 eV per atom below measured enthalpies on average without the coupling, and 0.03 below with it.", "The hull is built from a list of measured and predicted phases of these elements, in the same method. Most of those were relaxed by a learned potential and then loosely by DFT, which in a few left the potential's cell as it was.", "In our tests the cohesive energies of 22 transition metals missed by 0.4 eV per atom on average, and a compound carries its elements' errors in proportion.", "Without spin–orbit coupling, which lowers free atoms of Tl, Pb, Bi and Po, the cohesive energy is too high.", "The states at the Fermi level are averaged over about 0.1 eV.", "The formation energy is relative to fcc Pd (ferromagnetic in r²SCAN+rVV10, unlike the real metal; the moments lower that metal by about 10 meV per Pd atom) and rhombohedral Bi."], "caution": "Some of these results are doubtful; see the notes after them.", "structure": {"cell": {"a": 9.83}, "sites": [["Pd", "8c", 0.25, 0.25, 0.25], ["Bi", "24g", 0, 0.1574, 0.3397]], "relaxed_in": "r²SCAN+rVV10", "before_relaxation": {"source": "a calculated one, made by putting other elements into a structure from the Materials Project or the Crystallography Open Database and relaxing it with the learned potential PET-OMat", "space_group": "Im-3", "cell": {"a": 9.972}, "sites": [["Pd", "8c", 0.25, 0.25, 0.25], ["Bi", "24g", 0, 0.1579, 0.3415]]}}, "values": {"formation_energy_eV_per_atom": -0.128, "energy_above_hull_meV_per_atom": 38, "cohesive_energy_eV_per_atom": 3.15, "band_gap_eV": 0.0, "states_at_fermi_level_per_eV_per_atom": 0.51, "unenhanced_sommerfeld_coefficient_mJ_per_K2_per_mol_of_atoms": 1.19, "density_g_per_cm3": 10.26, "volume_Å3_per_atom": 29.68, "magnetic_order": "none", "formation_energy_with_spin_orbit_eV_per_atom": -0.085, "band_gap_with_spin_orbit_eV": 0.0, "states_at_fermi_level_with_spin_orbit_per_eV_per_atom": 0.57, "dimensions_of_bonding": 3, "is_polar": false, "nearest_neighbours_Å": {"Pd–Bi": 2.76}, "neighbours": {"Pd": "6 Bi at 2.76 Å [octahedron, angles 85 to 95°]", "Bi": "2 Pd at 2.76 Å (125° apart) and 2 Bi at 3.09 and 3.15 Å"}, "lowest_mixture_of_other_formulas": [{"formula": "PdBi2", "space_group": "Fm-3m", "share_of_atoms": 0.75, "formation_energy_eV_per_atom": -0.222, "structure_is_from": "Alexandria"}, {"formula": "Bi", "share_of_atoms": 0.25}], "energy_above_that_mixture_meV_per_atom": 38}, "notes_on_the_results": {"notes": ["The PdBi₂ in the mixture lies 8 meV per atom below a measured form, which is in space group C2/m (COD 9012855).", "Learned potentials relaxed some other structures of this formula and put them higher, and DFT didn't calculate them, so one may still be lower. The nearest is in space group Pnma, and is estimated to lie about 20 meV per atom higher.", "The relaxed crystal is itself among the listed phases, one built by analogy with a form of PdP₃.", "No lower state came from starting with parallel or opposed spins."], "on_the_method": {"known_error": "On compounds with a large volume per atom in our tests, it missed measured formation enthalpies by 0.06 eV per atom and volumes by 1.7% on average. Its competing phases and elements may have used any of our builds. Put on one zero, their energies agreed within 0.13 meV per atom in nine of ten, but about one magnetic run in fifty ended in another state."}}, "run_times": {"relaxation_and_ground_state": ["The learned potential PET-MAD, first guess at the structure, which DFT may not use (16 atoms): 13 s on 4 vCPUs (AMD EPYC).", "r²SCAN+rVV10 single point, 4 runs (16 atoms): from 10 s (4×4×4 k-mesh, light settings) to 16 s (4×4×4 k-mesh, spin-polarised, light settings) on 4 vCPUs (AMD EPYC), summing to 54 s.", "r²SCAN+rVV10 single point, 4 runs: from 10 s (16 atoms, 6×6×6 k-mesh) to 19 s (32 atoms, 32 k-points, spin-polarised, light settings) on 16 vCPUs (AMD EPYC), summing to 54 s.", "r²SCAN+rVV10 relaxation (16 atoms, 5×5×5 k-mesh, 5 steps): 11 s on 16 vCPUs (AMD EPYC).", "r²SCAN+rVV10 single point with band energies (16 atoms, 5×5×5 k-mesh, bands at 35 k-points): 12 s on 16 vCPUs (AMD EPYC).", "r²SCAN+rVV10 single point with density of states (16 atoms, 4×4×4 k-mesh, 8×8×8 k-mesh for the density of states): 12 s on 16 vCPUs (Intel Xeon).", "r²SCAN+rVV10+SOC single point with density of states (16 atoms, 4×4×4 k-mesh, 8×8×8 k-mesh for the density of states): 35 s on 16 vCPUs (AMD EPYC).", "Together these used 38 vCPU-minutes."]}}